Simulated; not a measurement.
{"formula": "LiY2Os", "space_group": "Fm-3m", "property": "Bader charges", "method": {"name": "r²SCAN, with Bader's analysis of the density", "program": "our DFT code", "known_error": "In our tests on over 100 crystals, our DFT code's and VASP's mean charges of an element differed by 0.01 e in the median, and by about 0.3 e at most, in perchlorates, where our DFT code's match a calculation with all the electrons."}, "notes": ["A Bader charge is not an oxidation state: in a salt it's usually smaller, and in an alloy it also counts how the atoms share the space.", "Our own script averages the atoms' charges, and gives any maximum of the density on a bond between two like atoms of a non-metal or metalloid to those atoms.", "Electrons between the atoms, as in an electride, count as an atom's unless the density has a maximum there.", "The values leave out spin–orbit coupling."], "structure": {"cell": {"a": 6.933}, "sites": [["Li", "4a", 0, 0, 0], ["Y", "8c", 0.25, 0.25, 0.25], ["Os", "4b", 0.5, 0.5, 0.5]], "relaxed_in": "r²SCAN", "starting_structure": "a calculated one from the Open Quantum Materials Database"}, "values": {"mean_charges_e": {"Li": 0.81, "Y": 1.3, "Os": -3.42}, "mean_basin_volumes_Å3": {"Li": 3.7, "Y": 18.0, "Os": 43.6}}, "ground_state": {"method": "r²SCAN", "program": "our DFT code", "energy_above_hull_meV_per_atom": 0, "magnetic_order": "none"}, "run_times": {"this_property": ["Our DFT code, r²SCAN single point with Bader charges (4 atoms, 14×14×14 k-mesh): 12 s on 4 vCPUs (Intel Xeon)."]}}